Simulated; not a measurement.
{"formula": "ZnGa2O4", "space_group": "Imma", "property": "point defect", "of": {"defect": "interstitial O"}, "method": {"name": "HSE06 supercell at one k-point, with the atoms held where r²SCAN left them after a search in PBEsol, and corrected for its size", "program": "VASP 6.6.1, with our DFT code for the band gap and the permittivities, and pydefect 0.10.1 for the correction"}, "notes": ["Charges from 0 to −2 were calculated, in a supercell of 84 atoms whose images lie 10.2 Å apart. There, at one mean-value k-point, away from Γ, VASP relaxed eleven defect structures with PBEsol, and then, with r²SCAN, the best at each charge that the defect held. A relaxation stops, often at its first step in the second functional, once it is predicted to gain under 4 meV more in the first or 8 meV in the second, and that gain is counted. One that runs out of steps may have up to 50 meV left. The size correction (after Kumagai and Oba) uses a static permittivity of 10.8 to 11.9 by axis.", "Only its likeliest places were calculated, so a lower one may have been missed. Only the nearest neighbours are listed, so longer bonds may be left out.", "The remaining notes are on the crystal's structure and ground state.", "The gap of an oxide of Zn, Cd, In or tetravalent Sn in r²SCAN is often half the real one."], "caution": "Some of these results are doubtful; see the notes after them.", "values": {"host_band_gap_eV": 3.36, "stable_charges": [0, -2], "further_charges_may_be_stable": true, "transition_levels": [{"charges": "0/-2", "above_valence_band_eV": 2.75, "below_conduction_band_eV": 0.62}]}, "structure": {"cell": {"a": 5.811, "b": 5.934, "c": 8.328}, "sites": [["Zn", "4c", 0.25, 0.25, 0.25], ["Ga", "4a", 0, 0, 0], ["Ga", "4e", 0, 0.25, 0.6347], ["O", "8h", 0, 0.005, 0.2354], ["O", "8i", 0.2352, 0.25, 0.9979]], "relaxed_in": "r²SCAN", "starting_structure": "a guess, made by putting other elements into another crystal's structure, and relaxing or resizing it with learned potentials"}, "ground_state": {"method": "r²SCAN", "program": "our DFT code", "energy_above_hull_meV_per_atom": 57, "magnetic_order": "none"}, "notes_on_the_results": {"notes": ["VASP then ran HSE06 on three of the defect's structures and on the perfect cell, with the atoms held. Those are the states that were stable in r²SCAN or might become so, and the hybrid hasn't tested any other charge. The valence-band top is the perfect cell's highest level, moved by r²SCAN's step from its k-point to the true top, and the gap of 3.4 eV is HSE06's by our DFT code.", "As the Fermi level rises through the gap, the defect's charge goes from 0 to −2. (0/−2) lies 2.75 eV above the valence-band top and 0.62 eV below the conduction-band bottom. It takes more than one electron at once (negative U), and there the charge −1 lies 0.15 eV higher. No positive state was found to be stable in the gap.", "Counting from the valence-band top, the study from r²SCAN's energies, in the same gap, has (0/−1) at 2.54 eV; (−1/−2) at 2.77 eV.", "At a charge of −2, it has 3 Ga at 1.82 to 2.00 Å and 1 O at 2.20 Å. At a charge of 0, it has 1 O at 1.45 Å.", "At a charge of 0, HSE06 leaves a force of 1.3 eV/Å, net of any in the perfect cell, on an atom, so that state might gain up to some tenths of an eV by relaxing.", "No run was made at a positive charge, since the search stops where PBEsol shows no level of the defect's own for more holes, so such a state isn't ruled out. Not every starting structure settled in the search for a distortion that traps a hole at a charge of −2, so a lower state at a charge of −1 may have been missed.", "HSE06 often makes so wide a gap too narrow, by a few tenths of an eV or, in the widest, by over 2 eV, so levels may lie further from one edge or both than is given, and one just inside the true gap may be missed.", "The remaining notes are on the crystal's structure and ground state.", "The crystal lies 57 meV per atom above another structure of this formula, one from the Materials Project in space group Fd-3m."], "on_the_method": {"known_error": "This sort of defect wasn't checked systematically, but donors' levels deeper than 0.1 eV were 0.3 eV from measured ones on average, and anion vacancies' 0.5 eV."}}, "run_times": {"this_property": ["Our DFT code, r²SCAN single point (14 atoms, 4×4×4 k-mesh): 8 s on 4 vCPUs (AMD EPYC).", "Our DFT code, HSE06 single point (14 atoms, 4×4×4 k-mesh): 16 s on 16 vCPUs (AMD EPYC).", "Our DFT code, r²SCAN single point with band energies (14 atoms, 5×5×5 k-mesh, bands at 4 k-points): 12 s on 4 vCPUs (AMD EPYC).", "Our DFT code, r²SCAN DFPT Γ-point phonons, permittivity and Born charges with their ground state (14 atoms, 5×5×5 k-mesh, further k-points of its own for the field's response): 43 s on 16 vCPUs (AMD EPYC).", "pydefect, finite-size charge corrections, 19 runs: 2 to 4 s each on 4 vCPUs, summing to 53 s.", "Its runs, timed or not, include those on the perfect crystal, and the semilocal search for the defect's structures."]}}